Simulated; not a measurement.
{"formula": "Ba2TiSe3S", "space_group": "Immm", "property": "electric field gradients and quadrupole couplings", "method": {"name": "r²SCAN+rVV10", "program": "dft", "known_error": "In our tests on 74 crystals, 83 quadrupole couplings of various elements lay typically 10% from the measured ones, and within 25% four times in five, though small ones can be far off."}, "notes": ["The gradients are for atoms at rest. Vzz is the tensor's principal value of largest size. A coupling is the size of eQVzz/h, for the isotope's tabulated quadrupole moment Q (Stone, IAEA, INDC(NDS)-0833, 2021). A site's number counts its element's sites in the structure's order."], "caution": "Some of these results are doubtful; see the notes after them.", "values": {"sites": {"Ba": {"Vzz_1e21_V_per_m2": -1.08, "asymmetry": 0.56, "isotope": "137Ba", "quadrupole_coupling_size_MHz": 6.18, "highest_NQR_line_MHz": 3.24}, "Ti": {"Vzz_1e21_V_per_m2": -1.69, "asymmetry": 0.2, "Vzz_axis": "along a (towards a neighbouring S)", "isotope": "49Ti", "quadrupole_coupling_size_MHz": 10.1, "highest_NQR_line_MHz": 2.16}, "Se1": {"Vzz_1e21_V_per_m2": 8.97, "asymmetry": 0.16}, "Se2": {"Vzz_1e21_V_per_m2": 6.7, "asymmetry": 0.3}, "S": {"Vzz_1e21_V_per_m2": 2.67, "asymmetry": 0.3, "isotope": "33S", "quadrupole_coupling_size_MHz": 4.47, "highest_NQR_line_MHz": 2.27}}}, "structure": {"cell": {"a": 4.757, "b": 4.969, "c": 16.338}, "sites": [["Ba", "4i", 0, 0, 0.3589], ["Ti", "2a", 0, 0, 0], ["Se", "2d", 0.5, 0, 0.5], ["Se", "4i", 0, 0, 0.1612], ["S", "2b", 0, 0.5, 0.5]], "relaxed_in": "r²SCAN+rVV10", "starting_structure": "a calculated one from the Alexandria database"}, "ground_state": {"method": "r²SCAN+rVV10", "program": "dft", "energy_above_hull_meV_per_atom": 25, "magnetic_order": "none"}, "notes_on_the_results": {"notes": ["At Ba, Se1, Se2 and S, a coarser mesh of k-points may change the gradient by up to a quarter, or by 0.04 × 10²¹ V/m² where it is small.", "The remaining notes are on the crystal's structure and ground state.", "The ground state's bands, in r²SCAN+rVV10, touch or overlap only slightly, and that functional can close a real gap."]}, "run_times": {"this_property": ["r²SCAN+rVV10 single point with electric field gradients, 2 runs (7 atoms): 15 s (1,125 k-points) and 24 s (2,304 k-points) on 16 vCPUs (AMD EPYC)."]}}